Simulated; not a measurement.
{"formula": "Gd2Co7", "space_group": "R-3m", "property": "Mössbauer parameters", "of": {"nucleus": "155Gd"}, "method": {"name": "r²SCAN", "program": "dft", "known_error": "In our tests its isomer shifts missed 17 measured ones by 0.02 mm/s on average, of a range of 0.7."}, "notes": ["The parameters are for atoms at rest. Velocities are for the γ ray of 86.5 keV. The coupling is eQVzz, for the ground level's tabulated quadrupole moment Q of +1270 mb (Stone, IAEA, INDC(NDS)-0833, 2021). A site's number counts its element's sites in the structure's order.", "The isomer shift is against a source in SmPd₃, from the density at the nucleus by a straight line that is fitted to the measured shifts of 17 sites. Thirteen of those sites are in closely related silicides, and none is in an oxide. In our tests on three metals, Vzz was 0.4 to 1.6 times the measured one.", "Spin–orbit coupling is left out, which can move the gradients at and beside Gd. In our tests it moved some heavy elements' by next to nothing, and Bi's in Bi₂Se₃ by over half.", "The gradients are those of the magnetic state, whose order, uneven filling of the orbitals or slight distortion can give a site a gradient or an asymmetry that the structure's symmetry forbids.", "The remaining notes are on the crystal's structure and ground state.", "r²SCAN puts the magnetic metals Cr, Fe and Co too low in energy beside many of their compounds, so one that has been made can seem unstable, most of all where that element is among its competing phases.", "r²SCAN can give a metal moments that are too large, or that the real one lacks, and can choose the wrong order."], "caution": "The crystal's structure or ground state is in some doubt; see the notes after the results.", "structure": {"cell": {"a": 5.038, "c": 35.711}, "sites": [["Gd", "6c", 0, 0, 0.3505], ["Gd", "6c", 0, 0, 0.4482], ["Co", "3a", 0, 0, 0], ["Co", "6c", 0, 0, 0.115], ["Co", "6c", 0, 0, 0.2236], ["Co", "9d", 0.5, 0, 0.5], ["Co", "18h", 0.1729, 0.8271, 0.7253]], "relaxed_in": "r²SCAN", "starting_structure": "a measured one from the Crystallography Open Database"}, "values": {"sites": {"Gd1": {"isomer_shift_mm_per_s": 0.06, "quadrupole_coupling_mm_per_s": -0.67, "Vzz_1e21_V_per_m2": -1.52, "asymmetry": 0, "Vzz_axis": "along c"}, "Gd2": {"isomer_shift_mm_per_s": 0.19, "quadrupole_coupling_mm_per_s": 6.77, "Vzz_1e21_V_per_m2": 15.4, "asymmetry": 0, "Vzz_axis": "along c"}}, "mean_isomer_shift_mm_per_s": 0.13}, "ground_state": {"method": "r²SCAN", "program": "dft", "energy_above_hull_meV_per_atom": 2, "magnetic_order": "ferrimagnetic"}, "notes_on_the_results": {"notes": ["No hyperfine field is given, since in our tests at Eu and Gd its contact part was 3 to 8 times the whole measured field.", "The remaining notes are on the crystal's structure and ground state.", "Learned potentials relaxed some other structures of this formula and put them higher, and DFT didn't calculate them, so one may still be lower."]}, "run_times": {"this_property": ["r²SCAN single point with electric field gradients, 2 runs (18 atoms, spin-polarised): 71 s (432 k-points) and 2.2 min (784 k-points) on 16 vCPUs (AMD EPYC)."]}}